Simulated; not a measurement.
{"series": "Core levels after a step on α-cristobalite SiO₂(101) with 4.9 single silanols per nm²: first HfI₄ binds at O–H and loses I as HI; and in this step HY replaces the grafted group's I with Y, releasing HI", "what_changes": "the molecule HY", "about": "These values are gathered from the members' own records, and the series may have further members that aren't given here. A pair of members is compared in the methods that have both. The methods disagree on it if two put it in opposite orders, each by more than any stated margin, and it's otherwise too close to tell if one is within that margin. Signs are counted likewise. A percentage is null where the mean size is within the margin. Agreement between methods doesn't show that they're right.", "quantities": [{"quantity": "Hf 4f7/2 binding energy from the clean face's vacuum level, in eV", "methods_and_checks": ["Plane-wave PAW DFT in VASP 6.6.1, as the difference of total energies with and without a core hole, corrected on a surface for the hole's periodic images. Each functional takes the same structure, which r²SCAN+rVV10 in our DFT code relaxed, mostly from a learned potential's proposal. Each element's binding energies are tied to one measured line, so the functionals' agreement on their size shows little, and it's their changes between members that test them. The runs have a frozen core, and on our test molecules r²SCAN's 2p shifts of Al, Si, P and S were on average 6 to 7% larger than all-electron PySCF's, by up to 0.6 eV, and some metals' were off by as large a share or more. A small shift whose initial- and final-state parts nearly cancel can be off by a larger one. A member with unlike atoms of an element gives the sort that its note names. Unless the quantity names an element, that atom can be of another element from one member to the next, as the one that binds comes first. Outside metals each face has its own zero, its vacuum level, so a change of binding energy between faces includes that of their potentials, and spectra wouldn't show it as it stands. Members can differ in their site and coverage, and their own records have the known errors."], "members": [{"member": "H₂O", "note": "4f7/2 of Hf in HHfI2O, bonded to O and 2 I, and to 2 O of the surface; its sort is unchecked against measurements", "r²SCAN": 22.93, "HSE06": 22.97, "PBEsol": 22.55}, {"member": "H₂S", "note": "4f7/2 of Hf in HHfI2S, bonded to S and 2 I, and to 2 O of the surface; its sort is unchecked against measurements", "r²SCAN": 22.73, "HSE06": 22.77, "PBEsol": 22.37}, {"member": "NH₃", "note": "4f7/2 of Hf in H2HfI2N, bonded to N and 2 I, and to 2 O of the surface; its sort is unchecked against measurements", "r²SCAN": 22.71, "HSE06": 22.74, "PBEsol": 22.35}], "agreement": {"margin": 0.1, "all methods": {"on_each_member's_sign": {"agree": 3, "disagree": 0}, "on_each_pair's_order": {"agree": 2, "disagree": 0, "too_close_to_tell": 1}}, "HSE06 against r²SCAN": {"on_each_member's_sign": {"agree": 3, "disagree": 0}, "on_each_pair's_order": {"agree": 2, "disagree": 0, "too_close_to_tell": 1}, "mean_difference": 0.0367, "mean_absolute_difference_as_percent_of_the_mean_size": 0.2, "mean_absolute_difference_in_changes_between_members_as_percent_of_their_mean_size": 4.5}, "PBEsol against r²SCAN": {"on_each_member's_sign": {"agree": 3, "disagree": 0}, "on_each_pair's_order": {"agree": 2, "disagree": 0, "too_close_to_tell": 1}, "mean_difference": -0.367, "mean_absolute_difference_as_percent_of_the_mean_size": 1.6, "mean_absolute_difference_in_changes_between_members_as_percent_of_their_mean_size": 9.1}}}, {"quantity": "I 3d5/2 binding energy from the clean face's vacuum level, in eV", "methods_and_checks": ["Plane-wave PAW DFT in VASP 6.6.1, as the difference of total energies with and without a core hole, corrected on a surface for the hole's periodic images. Each functional takes the same structure, which r²SCAN+rVV10 in our DFT code relaxed, mostly from a learned potential's proposal. Each element's binding energies are tied to one measured line, so the functionals' agreement on their size shows little, and it's their changes between members that test them. The runs have a frozen core, and on our test molecules r²SCAN's 2p shifts of Al, Si, P and S were on average 6 to 7% larger than all-electron PySCF's, by up to 0.6 eV, and some metals' were off by as large a share or more. A small shift whose initial- and final-state parts nearly cancel can be off by a larger one. A member with unlike atoms of an element gives the sort that its note names. Unless the quantity names an element, that atom can be of another element from one member to the next, as the one that binds comes first. Outside metals each face has its own zero, its vacuum level, so a change of binding energy between faces includes that of their potentials, and spectra wouldn't show it as it stands. Members can differ in their site and coverage, and their own records have the known errors."], "members": [{"member": "H₂O", "note": "3d5/2 of I in HHfI2O, bonded to Hf; its sort is unchecked against measurements", "r²SCAN": 625.32, "HSE06": 625.37, "PBEsol": 625.37}, {"member": "H₂S", "note": "3d5/2 of I in HHfI2S, bonded to Hf; its sort is unchecked against measurements", "r²SCAN": 625.19, "HSE06": 625.23, "PBEsol": 625.26}, {"member": "NH₃", "note": "3d5/2 of I in H2HfI2N, bonded to Hf; its sort is unchecked against measurements", "r²SCAN": 625.29, "HSE06": 625.33, "PBEsol": 625.35}], "agreement": {"margin": 0.1, "all methods": {"on_each_member's_sign": {"agree": 3, "disagree": 0}, "on_each_pair's_order": {"agree": 1, "disagree": 0, "too_close_to_tell": 2}}, "HSE06 against r²SCAN": {"on_each_member's_sign": {"agree": 3, "disagree": 0}, "on_each_pair's_order": {"agree": 1, "disagree": 0, "too_close_to_tell": 2}, "mean_difference": 0.0433, "mean_absolute_difference_as_percent_of_the_mean_size": 0.0, "mean_absolute_difference_in_changes_between_members_as_percent_of_their_mean_size": null}, "PBEsol against r²SCAN": {"on_each_member's_sign": {"agree": 3, "disagree": 0}, "on_each_pair's_order": {"agree": 1, "disagree": 0, "too_close_to_tell": 2}, "mean_difference": 0.06, "mean_absolute_difference_as_percent_of_the_mean_size": 0.0, "mean_absolute_difference_in_changes_between_members_as_percent_of_their_mean_size": null}}}, {"quantity": "shift from the substrate's own line, of a surface atom that the species has changed, in eV", "methods_and_checks": ["Plane-wave PAW DFT in VASP 6.6.1, as the difference of total energies with and without a core hole, corrected on a surface for the hole's periodic images. Each functional takes the same structure, which r²SCAN+rVV10 in our DFT code relaxed, mostly from a learned potential's proposal. Each element's binding energies are tied to one measured line, so the functionals' agreement on their size shows little, and it's their changes between members that test them. The runs have a frozen core, and on our test molecules r²SCAN's 2p shifts of Al, Si, P and S were on average 6 to 7% larger than all-electron PySCF's, by up to 0.6 eV, and some metals' were off by as large a share or more. A small shift whose initial- and final-state parts nearly cancel can be off by a larger one. A member with unlike atoms of an element gives the sort that its note names. Unless the quantity names an element, that atom can be of another element from one member to the next, as the one that binds comes first. Outside metals each face has its own zero, its vacuum level, so a change of binding energy between faces includes that of their potentials, and spectra wouldn't show it as it stands. Members can differ in their site and coverage, and their own records have the known errors."], "members": [{"member": "H₂O", "note": "1s of surface O bonded to Si, and to Hf of the species; its sort is unchecked against measurements", "r²SCAN": -0.74, "HSE06": -0.73, "PBEsol": -0.69}, {"member": "H₂S", "note": "1s of surface O bonded to Si, and to Hf of the species; its sort is unchecked against measurements", "r²SCAN": -0.88, "HSE06": -0.87, "PBEsol": -0.82}, {"member": "NH₃", "note": "1s of surface O bonded to Si, and to Hf of the species; its sort is unchecked against measurements", "r²SCAN": -0.89, "HSE06": -0.88, "PBEsol": -0.83}], "agreement": {"margin": 0.1, "all methods": {"on_each_member's_sign": {"agree": 3, "disagree": 0}, "on_each_pair's_order": {"agree": 2, "disagree": 0, "too_close_to_tell": 1}}, "HSE06 against r²SCAN": {"on_each_member's_sign": {"agree": 3, "disagree": 0}, "on_each_pair's_order": {"agree": 2, "disagree": 0, "too_close_to_tell": 1}, "mean_difference": 0.01, "mean_absolute_difference_as_percent_of_the_mean_size": 1.2, "mean_absolute_difference_in_changes_between_members_as_percent_of_their_mean_size": 0.0}, "PBEsol against r²SCAN": {"on_each_member's_sign": {"agree": 3, "disagree": 0}, "on_each_pair's_order": {"agree": 2, "disagree": 0, "too_close_to_tell": 1}, "mean_difference": 0.0567, "mean_absolute_difference_as_percent_of_the_mean_size": 6.8, "mean_absolute_difference_in_changes_between_members_as_percent_of_their_mean_size": 6.7}}}]}